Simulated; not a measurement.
{"formula": "Ba2TmNbO6", "space_group": "Fm-3m", "property": "point defect", "of": {"defect": "O vacancy"}, "method": {"name": "r²SCAN supercell at one k-point, searched from several starting structures in PBEsol, corrected for its size, and set against HSE06's band edges", "program": "VASP 6.6.1, with our DFT code for the band edges and the permittivity, and pydefect 0.10.1 for the correction", "known_error": "Seven anion vacancies' levels were 0.6 eV from measured ones on average; formation energies were 0.5 eV off for Schottky and Frenkel pairs, nearly all in halides, and a like calculation of neutral oxygen vacancies was 0.8 eV off."}, "notes": ["Charges from +2 to 0 were calculated, in a supercell of 60 atoms whose images lie 10.3 Å apart. There, at one mean-value k-point, away from Γ, VASP relaxed seven defect structures with PBEsol, and then, with r²SCAN, the best at each charge that the defect held. A relaxation stops, often at its first step in the second functional, once it is predicted to gain under 4 meV more in the first or 8 meV in the second, and that gain is counted. One that runs out of steps may have up to 50 meV left. The size correction (after Kumagai and Oba) uses a static permittivity of 45.", "Aligned by the mean electrostatic potential, HSE06's valence-band top lies 0.72 eV below r²SCAN's, and its conduction-band bottom 0.32 eV above r²SCAN's, whose gap is 3.46 eV with the supercell's settings. The 4f electrons of Tm are held in the core, so any band edge, level or trapping that they would bring is left out. Unless it is said below, a deep level stays put while those edges move, so its depth changes by that edge's shift.", "In such a compound of Nb, HSE06's gap may be too wide as well as too narrow, and the levels' depths err with it. The edges' error also passes into the formation energies of charged states, and of those with a shallow or localised carrier.", "The remaining notes are on the crystal's structure and ground state.", "Tm is calculated as trivalent, with its 4f electrons held in the core, so their moment and levels are left out. Its PAW file is pslibrary's, regenerated with an added f projector that was set by agreement with VASP.", "Tm's empty 4f level may really lie below the conduction band, and narrow the gap.", "The gap in r²SCAN is usually too narrow, unless a real 4f level lies inside it."], "caution": "Some of these results are doubtful; see the notes after them.", "values": {"host_band_gap_eV": 4.5, "stable_charges": [2, 1, 0], "further_charges_may_be_stable": true, "transition_levels": [{"charges": "+2/+1", "above_valence_band_eV": 3.37, "below_conduction_band_eV": 1.13}, {"charges": "+1/0", "above_valence_band_eV": 4.14, "below_conduction_band_eV": 0.36}], "formation_energy_with_fermi_level_at_valence_band_top_eV": {"+2": -5.98, "+1": -2.62, "0": 1.52}, "formation_energy_with_fermi_level_in_mid_gap_eV": -1.49, "growth_for_these_energies": {"favours_the_defect": "most", "chemical_potentials_from_elements_at_0_K_eV": {"O": -5.31}, "in_equilibrium_with": ["elemental Nb", "solid BaO from the Materials Project", "solid BaTm₂O₄ from the Materials Project"]}, "opposite_growth": {"chemical_potentials_from_elements_at_0_K_eV": {"O": -1.1}, "in_equilibrium_with": ["O₂ gas at 1000 K and 1 bar"], "adds_to_formation_energy_eV": 4.21}, "unpaired_electrons": {"+2": 0, "+1": 1, "0": 0}, "capture_of_a_carrier": {"charge_before": 1, "captures": "hole", "zero_phonon_line_eV": 3.37, "relaxation_energy_eV": 1.06, "mean_phonon_energy_meV": 52, "huang_rhys_factor": 20.3, "classical_barrier_to_nonradiative_capture_eV": 1.25, "emission_peak_if_radiative_eV": 2.3, "emission_width_at_300_K_eV": 0.63}}, "structure": {"cell": {"a": 8.396}, "sites": [["Ba", "8c", 0.25, 0.25, 0.25], ["Tm", "4a", 0, 0, 0], ["Nb", "4b", 0.5, 0.5, 0.5], ["O", "24e", 0.2622, 0, 0]], "relaxed_in": "r²SCAN", "starting_structure": "a calculated one from the Materials Project"}, "ground_state": {"method": "r²SCAN", "program": "our DFT code", "energy_above_hull_meV_per_atom": 0, "magnetic_order_without_4f_moments": "none"}, "notes_on_the_results": {"notes": ["At a charge of +2, its nearest Nb (at first 2.00 Å away) moves about 0.15 Å outwards, and its nearest Tm (at first 2.20 Å away) moves about 0.1 Å outwards. At a charge of +1, with one unpaired electron and 53% of the atoms' spin on one Nb and one Tm, its nearest Nb (at first 2.00 Å away) moves about 0.05 Å outwards, and its nearest Tm (at first 2.20 Å away) moves about 0.05 Å outwards. At a charge of 0, its nearest Nb (at first 2.00 Å away) moves by under 0.05 Å on average, and its nearest Tm (at first 2.20 Å away) moves by under 0.05 Å on average.", "At a charge of +1 the defect can capture a hole from the valence-band top, which frees 3.37 eV. The atoms then move, by 2.7 amu^½ Å in mass-weighted distance, and give 1.06 eV to phonons, so the emission peaks at 2.30 eV. Of that relaxation, 0.36 eV is the correction for the cell's size, mostly for the ions' polarisation beyond it. The motion and its forces are only those within the cell. By the forces that set off that motion, the phonons' mean energy is 52 meV, and so the Huang–Rhys factor is 20. That makes the band 0.56 eV wide at half its height in the cold, and 0.63 eV at 300 K. The two states' parabolas cross 1.2 eV up, which is the classical barrier to capture without light. Any error in HSE06's gap passes into these energies. Stiff modes rule the phonons' mean energy, so the Huang–Rhys factor is a lower bound. The hole is taken from its band's edge, though by this method it first traps itself in this crystal, by 0.44 eV, which would lower the zero-phonon line by as much. In our tests in GaN, this method's emission peaks were 0.15 to 0.9 eV too low.", "No run was made at a negative charge, since the search stops where PBEsol shows no level of the defect's own for more electrons, so such a state isn't ruled out.", "O₂ is taken as no richer than at 1000 K and 1 bar, and all else is at 0 K. With the Fermi level less than 2.99 eV above the valence-band top its energy is below zero, so it would form until it had pushed the Fermi level back.", "Another form of this crystal is 1 meV per atom lower, so this one may be unstable to a distortion that this supercell can't hold."]}, "run_times": {"this_property": ["Our DFT code, r²SCAN single point (10 atoms, 4×4×4 k-mesh): 6 s on 4 vCPUs (AMD EPYC).", "Our DFT code, HSE06 single point (10 atoms, 4×4×4 k-mesh): 11 s on 16 vCPUs (AMD EPYC).", "Our DFT code, r²SCAN single point with band energies (10 atoms, 5×5×5 k-mesh, bands at 4 k-points): 5 s on 4 vCPUs (AMD EPYC).", "Our DFT code, r²SCAN DFPT Γ-point phonons, permittivity and Born charges with their ground state (10 atoms, 4×4×4 k-mesh, 4×4×4 k-mesh for the field's response in a reduced basis, 8×8×8 k-mesh for the sum of the electric susceptibility): 3.4 min on 4 vCPUs (AMD EPYC).", "pydefect, finite-size charge corrections, 8 runs: 2 to 5 s each on 4 vCPUs, summing to 20 s.", "Its runs, timed or not, include those on the perfect crystal, and any on an element, but not those behind its hull of competing phases."]}}